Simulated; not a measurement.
{"formula": "NaTl2PuI6", "space_group": "R3", "property": "band gap", "method": {"name": "HSE06, without phonons or spin–orbit coupling", "program": "dft", "known_error": "We have no test on such magnets, and in our tests on four magnetic dioxides of actinides HSE06 missed the measured gap by 0.3 eV on average."}, "notes": ["The least direct gap is taken within one spin.", "HSE06's band edges were sought on its k-mesh, at points where the ground state's bands lie at or near their edges, and where its own levels pointed to a narrower gap. So a place that symmetry doesn't fix is usually taken from those bands, and is only rough.", "Spin–orbit coupling, which is left out, splits a partly filled f shell, and may change this gap markedly.", "Coordinates of k are in the reciprocal axes of the conventional cell.", "The remaining notes are on the crystal's structure and ground state.", "A partly filled 5f shell has several states in r²SCAN, and a calculation can end in one that is up to 0.1 eV per atom above the lowest, with another gap and another ranking of the magnetic orders.", "r²SCAN puts the filled 5f levels of plutonium too high and the empty ones too low, so the real gap may be much wider than r²SCAN's, as it was by 1.5 to 2 eV in our tests of three dioxides.", "r²SCAN+rVV10 can choose the wrong magnetic order, or give one to a crystal that really has none."], "caution": "The crystal's structure or ground state is in some doubt; see the notes after the results.", "values": {"band_gap_eV": 2.74, "gap_type": "indirect", "valence_top_at": "near k = (0.33, 0, 0.33)", "conduction_bottom_at": "zone-boundary point k = (0.5, 0, 0.5)", "least_direct_gap_eV": 2.77, "least_direct_gap_at": "near k = (0.33, 0, 0.33)", "band_gap_with_spin_orbit_eV": null}, "structure": {"cell": {"a": 8.439, "c": 20.759}, "sites": [["Na", "3a", 0, 0, 0], ["Tl", "3a", 0, 0, 0.2083], ["Tl", "3a", 0, 0, 0.7162], ["Pu", "3a", 0, 0, 0.5045], ["I", "9b", 0.0172, 0.6174, 0.2601], ["I", "9b", 0.065, 0.3313, 0.091]], "relaxed_in": "r²SCAN+rVV10", "starting_structure": "a calculated one from the Alexandria database"}, "ground_state": {"method": "r²SCAN+rVV10", "program": "dft", "energy_above_hull_meV_per_atom": 26, "band_gap_eV": 1.02, "band_gap_with_spin_orbit_eV": 0.87, "magnetic_order": "ferromagnetic", "kind_of_order_is_decided_in_this_method": false}, "notes_on_the_results": {"notes": ["Both edges belong to the majority spin.", "HSE06 with spin–orbit coupling isn't set up here for magnets. The change that the coupling makes in r²SCAN+rVV10 would leave a gap of 2.59 eV, but what it does to this partly filled shell there needn't hold in HSE06.", "The remaining notes are on the crystal's structure and ground state.", "The ground state's moments on plutonium are the spins alone, without the orbital moments that spin–orbit coupling brings. The real moments on plutonium, and their order, may be quite different, or they may vanish.", "The magnetic order is undecided, since the lowest states are too close to rank with confidence.", "A distortion to a lower symmetry strains the crystal by up to 0.4%, which is averaged out in the structure that is given."]}, "run_times": {"this_property": ["HSE06 single point with band energies, 3 runs (10 atoms, 3×3×3 k-mesh, spin-polarised): from 6.6 min to 14 min (both of those: bands at 7 k-points) on 32 vCPUs (Intel Xeon), summing to 28 min.", "PBEsol+U single point, 2 runs (10 atoms, 8 k-points, spin-polarised): 34 s to 3.1 min each on 4 vCPUs (Intel Xeon).", "PBEsol+U search for the lowest filling of the orbitals (10 atoms, 8 k-points, spin-polarised, light settings): 1.8 min on 4 vCPUs (Intel Xeon).", "Together these used 15 vCPU-hours."]}}